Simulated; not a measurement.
{"fragment": "Si2H6", "formula": "Si2H6", "face": "C54-TiSi₂(131)", "about": "Part of a network of reactions for the thermal atomic layer deposition of TiSi2 on itself. The slab was cut from the crystal at rev-vdW-DF2's lattice (a = 4.805, b = 8.267, c = 8.541 Å), and is 7.5 Å thick, with its lowest 50% of atoms held and Si and Ti outermost. In rev-vdW-DF2 its surface energy is 10% above that of the lowest face that was tried, (111), at chemical potentials midway between those of the film's equilibria with its two neighbouring solids. In rev-vdW-DF2's tests of this slab with Cl, CO and an adatom, a finer k-mesh than the energies' moved an energy of adsorption by up to 0.01 eV (0.8%), a wider cell (where the site was the same) by 0.008 eV (0.5%), and more held layers by 0.01 eV (0.7%), where the percentages are of those energies' mean size. By rev-vdW-DF2's static energies this ending would take up more Si even at the film's Si-poor limit, so a lone fragment here binds to a face that would probably be partly covered. The film is taken to be this form of the crystal, though it may grow in another, or be amorphous.", "method": "Plane-wave PAW DFT. rev-vdW-DF2 made the structures and vibrations, from starts that learned potentials proposed, and r²SCAN+rVV10, optB88-vdW and RPBE are single points on those structures. optB88-vdW is close kin to rev-vdW-DF2, so their agreement shows little, and RPBE has no dispersion, so it binds large fragments too weakly. A star marks what is adsorbed. Each fragment is alone in its cell on a clean face, where a film that grows is crowded and rough. Energies are electronic, with no zero-point energy unless they say so. The slab is Ti24Si48, with its lowest 36 atoms held, in a cell of 1.11 nm² by 25 Å, with a dipole correction. Its k-mesh is 2×2 shifted for structures and 3×3 shifted for energies, which are extrapolated from a Gaussian smearing of 0.2 eV. Each energy had a search for lower electronic states. rev-vdW-DF2's also tested for a magnet, and the other methods have spin only where it found one. Free molecules and solids were relaxed in rev-vdW-DF2 too, in cells and meshes of their own, and each method has one cutoff for them and the slab. Atoms count as bonded within 1.22 times the sum of their covalent radii plus 0.1 Å, and hollows of different stacking aren't told apart. Wavenumbers are with the slab held still, so by the reduced mass the stretch of a bond to one of its atoms is too low, by up to about half where that atom is much the lighter.", "search": "The learned potential PET-MAD relaxed 40 starts, which were made by bringing the free molecule down onto the face, and as that could put its centre on the slab, 24 more that were docked. It then tried 16 changes to the lowest. Another learned potential relaxed 96 more starts. DFT relaxed 5 of the proposed structures.", "known_errors": ["Against 9 binding energies of H, O and small molecules on Ru, Rh and Ir, derived from measurements, the mean absolute error was 0.33 eV (29% of the mean size) in rev-vdW-DF2, 0.49 (43%) in r²SCAN+rVV10, 0.33 (29%) in optB88-vdW and 0.29 (25%) in RPBE. In rev-vdW-DF2, all of them were too strong. RPBE's error is mostly that of NH₃ and two alkanes, which it binds too weakly or not at all. In rev-vdW-DF2, 7 differences between them of over 0.2 eV (0.61 on average) were 25% off, and 100% had the right sign. So rev-vdW-DF2 missed our pass mark (0.2 eV and 25%, with differences under 50% off and 85% right in sign). Trends between faces are barely tested. No measured case had a halogen, a precursor or a large ligand, or was on Mo or a compound.", "A random 75 early fragments were searched again, about three times as hard and from another seed. In rev-vdW-DF2 that found a state over 0.1 eV lower (3% of a mean formation energy) in 6 of them, by at most 0.8 eV. The larger ones among them had had about 50 to 65 starts on PET-MAD, where later ones have 112."], "first_starts_that_became_something_else_on_PET-MAD": {"SiH3SiH2* + H*": 3, "2 SiH3*": 1}, "adsorption_energy_eV": {"reaction": "Si2H6(g) → Si2H6*", "rev-vdW-DF2": -1.72, "r²SCAN+rVV10": -1.76, "optB88-vdW": -1.59, "RPBE": -0.67, "range": "1.09 eV, 76% of their mean size (0.17 eV without RPBE)", "signs": "agree"}, "formation_energy_eV": {"reaction": "2 SiH4(g) → Si2H6* + H2(g)", "rev-vdW-DF2": -1.61, "r²SCAN+rVV10": -1.64, "optB88-vdW": -1.46, "RPBE": -0.55, "range": "1.09 eV, 83% of their mean size (0.18 eV without RPBE)", "signs": "agree"}, "desorption": {"about": "Whole, by detailed balance with an ideal gas, assuming that every collision sticks with no barrier, on 15 sites a nm². It may react sooner. The adsorbate's atoms vibrate harmonically on a rigid slab, with imaginary modes and those under 50 cm⁻¹ raised to that, which understates the entropy of what is loosely bound.", "°C": [200, 300, 400], "rev-vdW-DF2_zero_point_change_on_adsorbing_eV": -0.02, "free_energy_of_adsorption_at_10_Pa_eV": {"rev-vdW-DF2": [-0.5, -0.24, 0.01], "r²SCAN+rVV10": [-0.54, -0.29, -0.04], "optB88-vdW": [-0.38, -0.12, 0.13], "RPBE": [0.55, 0.81, 1.06]}, "log10_rate_constant_per_s": {"rev-vdW-DF2": [-1.3, 1.8, 4.0], "r²SCAN+rVV10": [-1.8, 1.4, 3.7], "optB88-vdW": [0.0, 2.9, 4.9], "RPBE": [9.9, 11.1, 11.9], "range": [11.7, 9.7, 8.2], "range_without_RPBE": [1.8, 1.5, 1.2]}}, "in_rev-vdW-DF2": {"bonded": "Si to 1 Si and 2 Ti; H to 1 Ti (×3); Si to 1 Ti", "bonds_to_the_slab_Å": {"Si1–Ti(s)": [2.66, 2.66], "Si1–Si(s)": [2.9], "H2–Ti(s)": [1.89], "H3–Ti(s)": [1.86], "Si5–Ti(s)": [3.1], "H6–Ti(s)": [1.94]}, "own_bonds_Å": {"Si1–H2": 1.64, "Si1–H3": 1.7, "Si1–H4": 1.5, "Si1–Si5": 2.4, "Si5–H6": 1.56, "Si5–H7": 1.5, "Si5–H8": 1.5}, "bader_charge_e": -0.68, "bader_charges_e": {"Si1": 1.37, "H2": -0.63, "H3": -0.56, "H4": -0.63, "Si5": 1.73, "H6": -0.69, "H7": -0.63, "H8": -0.64}, "work_function_eV": {"clean": 4.38, "with_it": 4.56}, "d_band_centre_of_the_bonded_atoms_when_clean_eV": 1.04, "largest_move_of_a_slab_atom_Å": 0.26, "wavenumbers_cm-1": "63 97 116 186 230 234 248 374 421 478 618 648 738 803 883 1029 1045 1280 1348 1433 1852 2072 2116 2136", "poses_and_their_eV_above_it_on_the_structures_mesh": [["Si to 1 Si and 2 Ti; H to 1 Ti (×3); Si to 1 Ti", 0.0], ["Si to 1 Ti; H to 1 Ti (×3); Si to 1 Si and 2 Ti", 0.0], ["Si to 1 Si and 2 Ti; H to 1 Ti (×3); Si to 1 Ti", 0.39], ["Si to 2 Ti; H to 1 Ti (×2)", 0.44]], "structure_Å": "Si1 0.00 0.00 1.76; H2 -0.17 1.63 1.81; H3 0.51 -1.51 1.19; H4 0.84 -0.03 3.01; Si5 -2.17 -0.57 2.60; H6 -3.53 -0.73 1.84; H7 -2.60 0.59 3.45; H8 -2.17 -1.79 3.46; Si(s) -1.62 0.08 -0.64; Ti(s) 0.88 -0.99 -0.55; Ti(s) 0.00 1.95 -0.05; Ti(s) -3.69 -1.24 -0.02"}, "run_times": ["a search for a fragment's poses with the learned potential PET-MAD (80 atoms): 835 s on 16 vCPUs (Intel Xeon).", "relaxations with a learned potential, and not DFT (80 atoms): 12 s on one shared H100.", "rev-vdW-DF2 relaxation of a slab, 6 runs (72 to 80 atoms): 31 to 510 s each on 16 vCPUs (AMD EPYC, Intel Xeon).", "rev-vdW-DF2 single point on a slab, with a search for lower electronic states, 3 runs (72 to 80 atoms): 14 to 404 s each on 16 vCPUs (AMD EPYC, Intel Xeon).", "r²SCAN+rVV10 single point on a slab, with a search for lower electronic states, 2 runs (72 to 80 atoms): 104 to 110 s each on 16 vCPUs (AMD EPYC).", "optB88-vdW single point on a slab, with a search for lower electronic states, 2 runs (72 to 80 atoms): 31 to 37 s each on 16 vCPUs (AMD EPYC).", "RPBE single point on a slab, with a search for lower electronic states, 2 runs (72 to 80 atoms): 40 to 88 s each on 16 vCPUs (Intel Xeon).", "rev-vdW-DF2 force constants of an adsorbate by finite differences in the DFT code, 2 runs (80 atoms): 240 to 436 s each on 16 vCPUs (Intel Xeon)."]}